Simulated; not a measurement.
{"formula": "LaCuO2", "space_group": "R-3m", "property": "the optical frequencies, with the atoms that move in each", "method": {"name": "lattice dynamics at Γ, starting from the crystal as relaxed in PBEsol", "program": "our DFT code", "run_in": "PBEsol", "as_run": ["Our DFT code calculated the vibrations at Γ by perturbation theory in PBEsol, for the relaxed crystal."], "in_general": "The harmonic frequencies at the zone centre of the primitive cell are calculated in the ground state's own method and magnetic order, for a metal or an insulator. They leave out the longitudinal shift, anharmonicity and the rest of the zone, so they can't show that a crystal is stable. Against 15 or more crystals' measurements, r²SCAN's and HSE06's highest frequency was typically 2 or 3% off, more if soft. Our DFT code gives the force constants, or VASP the forces on displaced atoms, from which our own scripts take them. The scripts impose the crystal's symmetry and the acoustic sum rule, and find the modes."}, "notes": ["Our DFT code calculated the vibrations at Γ by perturbation theory in PBEsol, for the relaxed crystal."], "structure": {"cell": {"a": 3.824, "c": 16.757}, "sites": [["La", "3a", 0, 0, 0], ["Cu", "3b", 0, 0, 0.5], ["O", "6c", 0, 0, 0.3933]], "relaxed_in": "PBEsol", "starting_structure": "a measured one from the Crystallography Open Database"}, "values": {"lowest_optical_vibration_at_Γ_in_cm⁻¹": 114, "highest_vibration_at_Γ_without_the_longitudinal_shift_in_cm⁻¹": 649}, "notes_on_the_results": {"notes": ["Optical vibrations at Γ in cm⁻¹, each with the element that has the largest share of its kinetic energy: 114 (×2, 69% Cu), 192 (42% Cu), 284 (×2, 86% O), 302 (×2, 100% O), 620 (69% O), 649 (100% O). In a polar crystal these are the transverse frequencies.", "Each element's frequency in cm⁻¹, if one of its atoms moved in every primitive cell, all in step, with the other atoms held, as a root mean square over sites and directions: La 113, Cu 230 and O 412. That leaves out the forces between an atom and its own copies, the nearest 3.8 Å away, so an atom that moved alone could be far faster. The root mean square of all the frequencies at Γ, with the three acoustic ones as zero, is 318 cm⁻¹."]}, "run_times": {"this_calculation": ["Our DFT code, PBEsol DFPT Γ-point phonons with their ground state (4 atoms, 196 k-points): 11 s on 4 vCPUs (AMD EPYC)."]}}